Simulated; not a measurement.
{"formula": "Ru2MnGa", "space_group": "Fm-3m", "property": "a calculation that gave no result", "of": {"calculation": "a search for hops in a learned potential", "settings": {"ion": "Ru", "by": "vacancy"}}, "method": {"name": "a search for hops in a learned potential, for the crystal as relaxed in r²SCAN", "program": "UPET 0.3.1, and the DFT code"}, "notes": ["The remaining notes are on the crystal's structure and ground state.", "r²SCAN can give a metal moments that are too large, or that the real one lacks, and can choose the wrong order."], "structure": {"cell": {"a": 5.958}, "sites": [["Ru", "8c", 0.25, 0.25, 0.25], ["Mn", "4a", 0, 0, 0], ["Ga", "4b", 0.5, 0.5, 0.5]], "relaxed_in": "r²SCAN", "starting_structure": "a calculated one from the Materials Cloud three-dimensional crystals database, as copied in the data set Massive Atomic Diversity"}, "ground_state": {"method": "r²SCAN", "program": "dft", "energy_above_hull_meV_per_atom": 0, "magnetic_order": "antiferromagnetic"}, "notes_on_the_results": {"notes": ["No barrier is given for Ru by vacancies, since the lowest path that was found between Ru's own sites needs a hop of 2.98 Å, while Ga's lie 2.58 Å from them, so that a cycle of jumps through those, which isn't tried, may be lower. So DFT had no sound path to calculate. The search ran in the learned potential PET-OMat, in a supercell of 128 atoms that repeats every 11.9 Å, with the crystal's lattice held. The vacancy and its saddles were then relaxed again in a cell of 256 atoms (16.9 Å), whose energies are given. Energies are counted from the vacancy's lowest form. The lowest hop is one of 2.98 Å along ⟨100⟩, with its saddle at 3.35 eV. Of 2 candidate hops, 1 was followed to a saddle. The search dropped 1 of the 2 beforehand, for lying over about 5 eV halfway or for sliding to another resting place. As the potential relaxes them, without DFT, the hops that it followed to a saddle cross the crystal in all three directions at 3.35 eV, which fails a check and may be far off. That figure doesn't count as a value. Every barrier, place, length and energy here, but the perfect crystal's, comes from structures that the learned potential relaxed and DFT didn't. Within one search, any second potential only recalculates the energies, with no atom moved, and its figures aren't given here."]}, "run_times": {"this_calculation": ["The learned potential PET-OMat, relaxations and nudged elastic bands for a vacancy's hops, then single points of the smaller cell in MACE-MPA-0 (127 atoms, at least 1 path, minima and saddles relaxed again with 255 atoms): 1.9 min on 16 vCPUs (AMD EPYC)."]}}